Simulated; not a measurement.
{"material": "AlN with Zn on 16.7% of the cation sites and Zr on 16.7% of the cation sites, as a (0001) film at +1% biaxial strain", "series": ["AlN with 8 X on cation sites and 8 Zr on cation sites, in a cell of 48 formula units, as a film at +1% strain: the element X changes", "AlN with 8 Zn on cation sites and 8 X on cation sites, in a cell of 48 formula units, as a film at +1% strain: the element X changes", "AlN with n Zn on cation sites and n Zr on cation sites, in a cell of 48 formula units, as a film at +1% strain: the number n changes", "AlN with 8 Zn on cation sites and 8 Zr on cation sites, in a cell of 48 formula units, as a film: the strain changes"], "method": "Plane-wave PAW DFT in our DFT code, with static nuclei, in a neutral periodic cell of 48 formula units, Al32Zn8Zr8N48. Structures were searched with the learned potential PET-MAD, which also proposed the steps, and relaxed on r²SCAN+rVV10's forces at the k-point (¼, ¼, ¼). Values in r²SCAN, PBEsol and LDA are each relaxed again in that functional, on its own lattice, and HSE06's are single points on the r²SCAN+rVV10 structures. Energies, gaps and charges are taken on four k-points that include Γ, after a search for lower electronic states, which also tries spin in the main method, and in the others if the gap is narrow. A gap is between the last filled and the first empty level there, a defect's included. The smooth cutoff is centred at 570 eV, or 510 eV in HSE06. The film is a bulk cell with no surfaces, whose plane is held at this strain from the same composition's stress-free wurtzite phase (positive is tensile). Its height is free. The cations are in one fixed quasi-random arrangement. Coordinations are Hoppe's effective ones, with their weighted bond lengths. The layered structure is the wurtzite's own cell, relaxed with each column's mean buckling held at zero, so it needn't be a minimum. Two cells' levels are lined up by the mean electrostatic potential at their N atoms. There is no vibrational, surface or interface energy.", "known_errors": ["The checks against measurements give mean differences, for r²SCAN+rVV10 unless another method is named. Our marks were set beforehand. A value's is in brackets, and changes between compositions or stresses have to be within 50% of their size, with 80% going the right way.", "The lattice constant a, against AlScN and GaScN films: 0.8% off on 13 values (mark 1%); the changes are 31% off; 9 of 9 go the right way. This met our marks.", "The ratio c/a, against AlScN, AlBN, GaScN and ZnMgO films: 0.9% off on 20 values (mark 1.5%); the changes are 33% off; 12 of 12 go the right way. This met our marks.", "The HSE06 gap, against AlScN, AlBN, AlYN and ZnMgO films: 12% off on 13 values (mark 10%); the changes are 39% off; 7 of 8 go the right way. This missed our marks.", "The dopant's share past which rock salt is lower than wurtzite, against where it first appears in films: 33% off on 4 values (mark 25%). This missed our marks. It's 49% against 35 to 40% in AlScN, 37% against 58% in ZnMgO, and 19% against 30% in AlCrN.", "Other dopants weren't checked, nor the effects of vacancies or strain.", "VASP's r²SCAN+rVV10 differs by 1% on 7 energies (of 339 meV per formula unit on average).", "In undoped crystals, on 33 energies (of 350 meV per formula unit on average), the differences from the RPA are 3% for r²SCAN+rVV10, 5% for r²SCAN, 9% for PBEsol, 6% for LDA and 4% for HSE06.", "A doped cell's stress-free phases are searched twice, the second time harder. So a lower form may remain.", "Another quasi-random arrangement of the dopants changed 36 energies between phases by 5% on average, and 27 meV per formula unit at most."], "energy_over_the_wurtzite_phase_meV_per_formula_unit": {"layered hexagonal (held flat)": {"r²SCAN+rVV10": 253.5, "r²SCAN": 259.6, "PBEsol": 219.2, "LDA": 223.1, "HSE06": 252.3, "methods_agree_on_the_sign": "yes"}}, "lowest_of_these": {"r²SCAN+rVV10": "wurtzite", "r²SCAN": "wurtzite", "PBEsol": "wurtzite", "LDA": "wurtzite", "HSE06": "wurtzite"}, "changes": {"from": "AlN with Zn on 16.7% of the cation sites and Zr on 16.7% of the cation sites, as a (0001) film at 0% biaxial strain", "the layered hexagonal (held flat) phase's energy over the wurtzite phase's, in meV per formula unit": {"r²SCAN+rVV10": -58.8, "r²SCAN": -57.3, "PBEsol": -57.3, "LDA": -59.7, "HSE06": -57.9, "methods_agree_on_the_sign": "yes"}, "the wurtzite phase's gap, in eV": {"r²SCAN+rVV10": -0.02, "r²SCAN": -0.01, "PBEsol": -0.02, "LDA": -0.03, "HSE06": -0.01, "methods_agree_on_the_sign": "too close to tell"}, "the wurtzite phase's last filled and first empty levels, in eV": {"HSE06": [-0.01, -0.01]}}, "phases": {"wurtzite": {"search": "PET-MAD relaxed 17 starts, of which 17 kept this phase, and r²SCAN+rVV10 refined 1.", "r²SCAN+rVV10": {"a_A": 3.253, "c_A": 5.012, "c_over_a": 1.541, "mean_u": 0.3919, "least_and_most_buckling_of_a_column_A": [0.31, 0.65], "volume_per_cation_site_A3": 22.96, "by_element": {"Al": {"coordination": 3.9, "bond_A": 1.907, "bader_charge_e": 2.49}, "Zn": {"coordination": 3.9, "bond_A": 2.047, "bader_charge_e": 1.09}, "Zr": {"coordination": 4.0, "bond_A": 2.072, "bader_charge_e": 2.3}, "N": {"coordination": 3.8, "bond_A": 1.946, "bader_charge_e": -2.23}}, "mean_stress_in_the_plane_GPa": 3.3}, "r²SCAN": {"a_A": 3.257, "c_A": 5.025}, "PBEsol": {"a_A": 3.257, "c_A": 5.003}, "LDA": {"a_A": 3.232, "c_A": 4.957}, "gap_eV": {"r²SCAN+rVV10": 2.14, "r²SCAN": 2.17, "PBEsol": 1.81, "LDA": 1.75, "HSE06": 2.97}}, "layered hexagonal (held flat)": {"r²SCAN+rVV10": {"a_A": 3.253, "c_A": 4.581, "c_over_a": 1.408, "mean_u": 0.5, "least_and_most_buckling_of_a_column_A": [0.0, 0.0], "volume_per_cation_site_A3": 20.99, "by_element": {"Al": {"coordination": 3.6, "bond_A": 1.863, "bader_charge_e": 2.52}, "Zn": {"coordination": 3.5, "bond_A": 1.969, "bader_charge_e": 1.11}, "Zr": {"coordination": 4.2, "bond_A": 2.055, "bader_charge_e": 2.29}, "N": {"coordination": 3.5, "bond_A": 1.903, "bader_charge_e": -2.24}}, "mean_stress_in_the_plane_GPa": -18.0}, "r²SCAN": {"a_A": 3.257, "c_A": 4.6}, "PBEsol": {"a_A": 3.257, "c_A": 4.565}, "LDA": {"a_A": 3.232, "c_A": 4.521}, "gap_eV": {"r²SCAN+rVV10": 0.97, "r²SCAN": 1.02, "PBEsol": 0.63, "LDA": 0.53, "HSE06": 1.79}, "last_filled_and_first_empty_levels'_shifts_from_the_wurtzite_phase_eV": {"HSE06": [0.65, -0.54]}}}, "r²SCAN+rVV10_structure_of_the_wurtzite_phase": {"cell_A": [[9.758, 0.0, 0.0], [0.0, 11.268, 0.0], [0.0, 0.0, 10.024]], "fractional_positions": {"Al": "0.9924 0.0097 0.0004; 0.1644 0.2416 0.0025; 0.0018 0.1614 0.2516; 0.9929 0.0067 0.5030; 0.1611 0.2467 0.5041; 0.9982 0.1694 0.7508; 0.1685 0.4081 0.7489; 0.9993 0.6752 0.2593; 0.1629 0.9305 0.2511; 0.9954 0.4972 0.5161; 0.9864 0.6685 0.7475; 0.1636 0.9363 0.7527; 0.3305 0.1659 0.2550; 0.5042 0.4014 0.2507; 0.5055 0.2437 0.5082; 0.3371 0.4917 0.0043; 0.5054 0.7548 0.9911; 0.5018 0.9284 0.2571; 0.5116 0.7567 0.5078; 0.4993 0.9168 0.7492; 0.8312 0.2388 0.9956; 0.6660 0.1575 0.2550; 0.6689 0.9977 0.5009; 0.8324 0.2439 0.5066; 0.6711 0.1590 0.7451; 0.8253 0.4105 0.7487; 0.6591 0.4994 0.9916; 0.8356 0.9257 0.2556; 0.6713 0.4998 0.5113; 0.8308 0.7554 0.5047; 0.6693 0.6687 0.7550; 0.8331 0.9212 0.7517", "Zn": "0.1648 0.4049 0.2537; 0.3400 0.9988 0.0046; 0.3409 0.0089 0.4998; 0.3300 0.1596 0.7435; 0.5034 0.4138 0.7464; 0.3442 0.6650 0.7558; 0.6675 0.9915 0.0010; 0.8255 0.7638 0.9994", "Zr": "0.9995 0.4953 0.9848; 0.1589 0.7638 0.9747; 0.1706 0.7620 0.5128; 0.4996 0.2434 0.9817; 0.3335 0.6695 0.2248; 0.3358 0.4913 0.4941; 0.8368 0.4086 0.2508; 0.6724 0.6714 0.2392", "N": "0.9974 0.0035 0.1924; 0.1620 0.2374 0.1913; 0.9951 0.1681 0.4416; 0.1482 0.4133 0.4552; 0.9967 0.0071 0.6908; 0.1524 0.2524 0.6901; 0.9977 0.1728 0.9418; 0.1807 0.4074 0.9418; 0.9983 0.5167 0.1926; 0.1523 0.7626 0.1971; 0.9942 0.6621 0.4530; 0.1485 0.9255 0.4389; 0.9962 0.4984 0.7099; 0.1528 0.7595 0.7214; 0.9879 0.6660 0.9337; 0.1538 0.9374 0.9401; 0.3332 0.0011 0.2125; 0.5040 0.2415 0.1978; 0.3329 0.1877 0.4425; 0.5224 0.4083 0.4410; 0.3323 0.9846 0.6944; 0.5125 0.2417 0.6952; 0.3200 0.1669 0.9474; 0.4980 0.4251 0.9504; 0.3448 0.4868 0.2008; 0.5050 0.7688 0.1850; 0.3482 0.6746 0.4392; 0.5149 0.9109 0.4424; 0.3214 0.4969 0.6936; 0.5124 0.7510 0.6938; 0.3395 0.6602 0.9793; 0.4989 0.9070 0.9343; 0.6691 0.9990 0.2071; 0.8329 0.2349 0.1890; 0.6705 0.1644 0.4455; 0.8343 0.4149 0.4573; 0.6687 0.9973 0.6896; 0.8332 0.2489 0.6937; 0.6799 0.1619 0.9322; 0.8169 0.4058 0.9457; 0.6596 0.4899 0.1864; 0.8465 0.7620 0.2080; 0.6707 0.6641 0.4480; 0.8358 0.9177 0.4471; 0.6790 0.5078 0.6963; 0.8306 0.7536 0.6931; 0.6602 0.6614 0.9495; 0.8460 0.9248 0.9357"}}, "run_times": ["one phase's search with PET-MAD, and its r²SCAN+rVV10 relaxations in our DFT code, 2 runs (96 atoms): 192 to 258 s each on 8 vCPUs (AMD EPYC).", "one phase's r²SCAN+rVV10 relaxations in our DFT code as a clamped film, with starts and steps from PET-MAD (96 atoms): 627 s on 8 vCPUs (Intel Xeon).", "one route's r²SCAN+rVV10 relaxations and elastic bands in our DFT code, with starts and steps from PET-MAD (96 atoms): 630 s on 8 vCPUs (AMD EPYC 9755).", "r²SCAN+rVV10 single points in our DFT code, with a search for lower electronic states and Bader charges (96 atoms): 650 s on 8 vCPUs (AMD EPYC 9755).", "the phases, bands and saddle relaxed again in r²SCAN, in our DFT code, with steps from PET-MAD (96 atoms): 396 s on 8 vCPUs (AMD EPYC 9755).", "r²SCAN single points in our DFT code, with a search for lower electronic states (96 atoms): 222 s on 8 vCPUs (AMD EPYC 9755).", "the phases, bands and saddle relaxed again in PBEsol, in our DFT code, with steps from PET-MAD (96 atoms): 460 s on 8 vCPUs (AMD EPYC 9755).", "PBEsol single points in our DFT code, with a search for lower electronic states (96 atoms): 310 s on 8 vCPUs (AMD EPYC 9755).", "the phases, bands and saddle relaxed again in LDA, in our DFT code, with steps from PET-MAD (96 atoms): 450 s on 8 vCPUs (AMD EPYC 9755).", "LDA single points in our DFT code, with a search for lower electronic states (96 atoms): 229 s on 8 vCPUs (AMD EPYC 9755).", "HSE06 single points in our DFT code, with a search for lower electronic states (96 atoms): 54 s on one H100."]}